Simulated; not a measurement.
{"defect": "H in place of O", "place": "10.3 Å from the electrode's outer plane at interface 1, in the amorphous SiO₂", "stack": "amorphous SiO₂ between Ru(0001) electrodes with 1.1 more O per nm²", "series": ["H in place of O, in a stack of amorphous SiO₂ between Ru(0001) electrodes with 1.1 more O per nm², by its depth", "Impurities in place of O in the middle of the oxide, in a stack of amorphous SiO₂ between Ru(0001) electrodes with 1.1 more O per nm², by the element", "H in place of O in the middle of the oxide, for amorphous SiO₂ between electrodes, by the electrode"], "model": "The clean cell has 185 atoms and an area of 95 Å², with sides of 9.8 and 9.8 Å. It repeats the electrode and the oxide with no vacuum, so it's a shorted capacitor with two interfaces, whose outer planes of metal are 21.1 Å apart. The electrode is 5 atomic planes of hcp Ru(0001). It has r²SCAN's lattice. The oxide has 1 O atom beyond its formula for each interface. The learned potential PET-MAD melted the oxide and cooled it over 19 ps to its bulk's density, with springs that kept the electrode whole, the silica fully bonded and the layers from mixing. r²SCAN took the lowest of 2 such stacks, tried 14 local disturbances on it (none of the last round lowered it by over 0.06 eV), and relaxed its atoms and period. A later switch of two bonds lowered it by 0.7 eV, and is included. It is one model, and a real interface has many structures. A barrier comes from a straight line through the oxide's inner potentials, extended towards the metal, though in a glass they can bend. ", "method": "Plane-wave PAW DFT, with waves that fade out about a cutoff of 510 eV and end at 561, a shifted 2×2×1 k-mesh and 0.2 eV of Gaussian smearing, extrapolated to none. The meta-GGA r²SCAN and the screened hybrid HSE06 each relaxed all the atoms, and the meta-GGA LAK is a single point on r²SCAN's structures. Each functional's last run had a search for lower electronic states, and a free spin unless a note says otherwise. A hybrid gives the oxide the widest gap of these, and is the least suited to the metal. The learned potential PET-MAD relaxed 25 starts at this site. r²SCAN relaxed 3 of the resulting forms, and then the lowest with its ions moved as for a higher and a lower charge. HSE06 began from r²SCAN's lowest, from any near rival of another charge, and with those moves if a level lay near the Fermi level. Before r²SCAN's lowest form was chosen, another learned potential relaxed 64 distortions of the best so far, and r²SCAN relaxed 3 of the new forms that it gave. The lattice is the clean stack's. Every formation energy includes r²SCAN's step to a 4×4×1 mesh, which is −0.00 eV. The oxide's band edges are its bulk's in the same functional, lined up by the potential at its inner atoms. A glass's lie in the tails of its bands. The cell is neutral, so any charge on the defect comes from the electrodes, whose Fermi level sets it. Every value is for this cell's 10.5 × 10¹³ defects per cm², with no correction to a lone defect. Inside the oxide that density favours smaller charges, lowers a positive defect's levels and raises a negative one's. No value has vibrations or temperature.", "known_errors": "Against 10 measured barriers for electrons, in stacks with stoichiometric interfaces, HSE06 was 1.34 eV off on average (42% of their size), mostly too low. That failed our check, as it did no better between like cases than predicting no change. Against 8 measured barriers for electrons, in stacks with oxidised interfaces, HSE06 was 0.80 eV off on average (25% of their size), mostly too low. That failed our check, as it did no better between like cases than predicting no change. A defect's shift of the barrier had the measured sign in 9 of 9 cases in HSE06, as a median over sites, though 7 of those medians were under 0.1 eV. No formation energy or size of a shift was checked. Where this model's barriers differ from a real gate's, a defect inside the oxide can take another charge there, and its energy differs by about its charge times that. In r²SCAN, doubling the cell's area (at one k-point) lowered the formation energies of charged defects inside the oxide by 0.07 to 0.21 eV in HfO₂ (four cases, averaging 3.5% of their mean size) and by 0.4 to 0.5 eV in SiO₂ (three, 23%). It moved two in amorphous Al₂O₃ by −0.1 and +0.7 eV, the second of which had rebuilt the small cell's glass, and two at an interface by up to 0.06 eV. A harder search, from other random starts, agreed within 0.02 eV in 22 of 23 sampled cases, and lowered one O vacancy in a glass by 1.4 eV (23%). Both used only PET-MAD. Further starts from another learned potential lowered 5 of 50 cases by over 0.1 eV, by a median of 0.4 eV (19%) and up to 4.8, and the method says whether this case had those. No search annealed, so a lower form can still be missed, above all in a glass.", "notes": ["In LAK charge +1 is only 0.42 eV higher, and may well be the lower for a lone defect.", "In r²SCAN charge +1 is only 0.32 eV higher, and may well be the lower for a lone defect.", "By a continuum model that is good to about a factor of two, with a charge of +1 its periodic copies raise the formation energy by roughly 0.4 eV, against a lone defect's between the same electrodes.", "With a free spin HSE06 makes a false magnet of this electrode (0.32 μB on its average atom), so its values here have no spin."], "conventions": "A formation energy exchanges atoms with H₂ molecules and O₂ molecules. Edges and peaks count from the Fermi level, and the near atoms' places from the defect, with z rising through the oxide from interface 1 to 2. The barrier runs from the Fermi level to the oxide's conduction edge, and HSE06's is for its own relaxed stack. The bands' shift fades towards a far electrode because the two are shorted. A peak is one in the density of Kohn–Sham states on the oxide's atoms near the defect, between −5 and +2.8 eV, and isn't a charge transition level. An orbital of both spins that lay wholly on those atoms would count as two states. The defect's charge state counts from the clean site, and is inferred from the count of electrons, the spin and the electrode's gain of Bader electrons, where those agree. Other charge states are given if they were found within 0.7 eV in r²SCAN, or 0.35 in HSE06. The electrode's gain is a tenth to four fifths of the charge, since the oxide's polarisation offsets part of it, and its outer layer can take part.", "the_site_in_the_clean_stack_in_r²SCAN": [{"atom": "O87", "bonds_angstrom": ["Si 1.61", "Si 1.63"], "bader_charge": -1.68}], "formation_energy_eV": {"HSE06": 6.6, "LAK": 6.11, "r²SCAN": 6.28}, "inferred_charge_state": {"HSE06": "+1", "LAK": "0", "r²SCAN": "0"}, "other_charge_states_found_eV_higher": {"LAK": {"+1": 0.42}, "r²SCAN": {"+1": 0.32}}, "electron_barrier_of_the_clean_interface_eV": {"HSE06": 3.32, "LAK": 2.76, "r²SCAN": 3.07}, "agreement_of_the_functionals": {"formation_energy": "the same sign in all, with a spread of 0.49 eV, or 8% of its mean size"}, "relaxed_structure": {"HSE06": {"place": "9.3 Å from the electrode's outer plane at interface 1, in the amorphous SiO₂", "bonds_angstrom": {"H186": {"Si128": 1.46}}, "new_bonds_between_host_atoms_angstrom": {"O84–Si152": 1.83}, "largest_move_of_a_host_atom_angstrom": {"within 5 Å": 1.31, "beyond": 0.69}, "near_atoms_angstrom": {"H186": [0.0, 0.0, 0.0], "Si128": [-0.72, -1.18, 0.46], "O159": [-0.81, -2.29, -0.73], "O93": [-2.26, -0.82, 0.82], "O98": [-0.08, -1.85, 1.75], "O132": [1.88, 1.64, -0.98], "O177": [0.04, 3.15, 0.52], "O154": [-1.33, 2.58, -1.77], "O147": [3.03, 0.74, 1.48], "Si117": [2.94, 1.81, 0.27], "Si152": [-1.32, 3.22, -0.3], "O99": [-2.46, 2.61, 0.63], "Si134": [-0.75, -3.68, -1.46], "Si145": [-3.49, -1.84, 0.87], "Si112": [0.52, -3.12, 2.53], "O120": [-1.64, 0.77, -3.74], "Si116": [2.42, 2.54, -2.25]}}, "r²SCAN": {"bonds_angstrom": {"H186": {"Si128": 1.45}}, "new_bonds_between_host_atoms_angstrom": {"O84–Si152": 1.62}, "broken_bonds_angstrom": {"O84–Si134": 3.33}, "largest_move_of_a_host_atom_angstrom": {"within 5 Å": 1.2, "beyond": 0.87}}}, "other_minima_without_the_electronic_search": {"HSE06": [{"eV_higher": 0.35, "bonded_to": "one Si"}], "r²SCAN": [{"eV_higher": 0.22, "bonded_to": "one Si", "spin_in_the_oxide_muB": 1.0}, {"eV_higher": 0.32, "bonded_to": "one Si"}, {"eV_higher": 1.64, "bonded_to": "one O"}, {"eV_higher": 1.68, "bonded_to": "one O"}]}, "electrons": {"HSE06": {"oxide_edges_nearest_the_defect_in_the_clean_stack_eV": {"valence": -4.18, "conduction": 3.29}, "those_edges_as_the_layer_of_defects_shifts_them_eV": {"valence": -6.21, "conduction": 1.26}, "peaks_that_it_adds_in_that_gap": "none found", "bader_electrons_gained_by_the_electrode": 0.56, "bader_charges": {"H186": -0.67, "Si128": 3.22}, "their_changes_from_the_clean_stack": {"Si128": -0.13}, "shift_of_the_oxide's_bands_eV_by_distance_from_that_interface": {"5 Å": -1.64, "8 Å": -1.97, "12 Å": -1.89, "15 Å": -1.1, "17 Å": -0.62}}, "LAK": {"oxide_edges_nearest_the_defect_in_the_clean_stack_eV": {"valence": -3.48, "conduction": 2.74}, "those_edges_as_the_layer_of_defects_shifts_them_eV": {"valence": -3.49, "conduction": 2.73}, "peaks_that_it_adds_in_that_gap": "none found", "bader_electrons_gained_by_the_electrode": 0.0, "bader_charges": {"H186": -0.72, "Si128": 3.28}, "their_changes_from_the_clean_stack": {"Si128": -0.11}, "spin_on_the_near_atoms_muB": 0.09, "shift_of_the_oxide's_bands_eV_by_distance_from_that_interface": {"5 Å": 0.03, "8 Å": 0.01, "12 Å": -0.01, "15 Å": -0.01, "17 Å": 0.0}}, "r²SCAN": {"oxide_edges_nearest_the_defect_in_the_clean_stack_eV": {"valence": -3.33, "conduction": 3.03}, "those_edges_as_the_layer_of_defects_shifts_them_eV": {"valence": -3.34, "conduction": 3.02}, "peaks_that_it_adds_in_that_gap": "none found", "bader_electrons_gained_by_the_electrode": 0.0, "bader_charges": {"H186": -0.69, "Si128": 3.24}, "their_changes_from_the_clean_stack": {"Si128": -0.12}, "spin_on_the_near_atoms_muB": 0.09, "shift_of_the_oxide's_bands_eV_by_distance_from_that_interface": {"5 Å": 0.03, "8 Å": 0.01, "12 Å": -0.01, "15 Å": 0.0, "17 Å": 0.0}}}, "run_times": ["search of the defect's forms with the learned potential PET-MAD (185 atoms): 284 s on 16 vCPUs (AMD EPYC).", "relaxation with r²SCAN, 10 runs (185 atoms): 163 to 945 s each on 16 vCPUs (AMD EPYC, AMD EPYC 9755, Intel Xeon, Intel Xeon 6975P-C).", "single point with r²SCAN, 4 runs (185 atoms): 195 to 1,235 s each on 16 vCPUs (AMD EPYC, Intel Xeon 6975P-C).", "relaxations with a learned potential, and not DFT (185 atoms): 10 s on one shared H100.", "single point with r²SCAN (185 atoms): 18 s on one H100.", "single point with HSE06, 2 runs (185 atoms): 45 to 1,002 s each on one H200.", "single point with HSE06, 3 runs (185 atoms): 46 to 54 s each on one H100.", "relaxation with HSE06, 4 runs (185 atoms): 21 to 41 s each on one H100.", "single point with LAK (185 atoms): 747 s on 16 vCPUs (AMD EPYC).", "single point with LAK, 2 runs (185 atoms): 32 to 45 s each on one H100."]}